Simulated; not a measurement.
{"formula": "K4ScNp3O12", "space_group": "Im-3m", "property": "refractive index and optical absorption", "method": {"name": "r²SCAN by independent particles, moved to HSE06's gap, without excitons, local fields, phonons or spin–orbit coupling", "program": "dft", "known_error": "In our test on PbTe, whose gap spin–orbit coupling nearly closes, this method falsely made it a solar cell of 28% efficiency."}, "notes": ["Spin–orbit coupling, which is left out, splits a partly filled f shell, and may change the gap and this spectrum markedly.", "The onsets share the error of HSE06's gap. We have no test on such magnets, and in our tests on four magnetic dioxides of actinides HSE06 missed the measured gap by 0.3 eV on average.", "The remaining notes are on the crystal's structure and ground state.", "A partly filled 5f shell has several states in r²SCAN, and a calculation can end in one that is up to 0.1 eV per atom above the lowest, with another gap and another ranking of the magnetic orders.", "The ground state's moments on neptunium are the spins alone, without the orbital moments that spin–orbit coupling brings. The real moments on neptunium, and their order, may be quite different, or they may vanish.", "r²SCAN puts the filled 5f levels of neptunium too high and the empty ones too low, so the real gap may be much wider than r²SCAN's, as it was by 1.5 to 2 eV in our tests of three dioxides.", "With spin–orbit coupling a gap in r²SCAN is usually too narrow, so it needn't be nearer the real one than the gap without.", "r²SCAN can choose the wrong magnetic order, or give one to a crystal that really has none."], "caution": "Some of these results are doubtful; see the notes after them.", "structure": {"cell": {"a": 8.409}, "sites": [["K", "8c", 0.25, 0.25, 0.25], ["Sc", "2a", 0, 0, 0], ["Np", "6b", 0, 0.5, 0.5], ["O", "12d", 0.25, 0, 0.5], ["O", "12e", 0.2585, 0, 0]], "relaxed_in": "r²SCAN", "starting_structure": "a calculated one from the Alexandria database"}, "values": {"refractive_index_at_long_wavelengths": 2.1, "electronic_permittivity": 4.41, "refractive_index_at_589_nm": 2.21, "abbe_number": null, "onset_of_direct_absorption_at_1_per_μm_eV": 2.7, "onset_above_band_gap_eV": 0.22, "onset_of_direct_absorption_at_10_per_μm_eV": 2.89, "direct_absorption_at_589_nm_per_μm": 0, "efficiency_of_an_ideal_solar_cell_0.5_μm_thick_by_direct_absorption_percent": 7.2}, "ground_state": {"method": "r²SCAN", "program": "dft", "energy_above_hull_meV_per_atom": 22, "magnetic_order": "antiferromagnetic", "kind_of_order_is_decided_in_this_method": false}, "notes_on_the_results": {"notes": ["Spin–orbit coupling takes much of r²SCAN's gap, so this spectrum, which lacks it, may be far from the real one.", "Every transition is moved up by 2.02 eV, which makes the least direct gap 2.54 eV, as in HSE06. The band gap in HSE06 is 2.48 eV, and without phonons nothing is absorbed between the two. The calculated cell, of 40 atoms, is nearly 8 copies of a smaller one, whose bands it folds together, so the least direct gap here may be an indirect gap of that smaller cell.", "The transition across r²SCAN's least direct gap is forbidden or nearly so: its Kane energy 2|p|²/m is under 0.01 eV. The first transition at that point whose mean Kane energy is 1 eV or more lies 3.03 eV higher.", "Some polarisation reaches 1 per μm at 2.65 eV, and at 2.83 eV all of them do, a spread of 0.18 eV.", "Up to 10 eV, the mean ε₂, smoothed by 0.1 eV, has peaks of 3.8 at 3.0 eV, 4.1 at 5.4 eV, 4.4 at 7.3 eV and 5.3 at 8.4 eV.", "The mean index rises by 0.1733 from 656 to 486 nm, for an Abbe number of 7.0, which doesn't count, since the crystal absorbs at or near those wavelengths.", "Sunlight (AM1.5G) offers 6.5 mA/cm² above the band gap of 2.48 eV, of which a film 500 nm thick on a mirror, with no reflection at its front, absorbs 3.6 by direct transitions. With only the radiative loss of a perfect absorber with that gap, a film's efficiency would be 7.2%. That is as uncertain as the absorption near the edge.", "The shift exceeds the gap that it corrects, so the strength of the absorption near the edge is uncertain. Where that absorption is strong, the index is uncertain too, even at long wavelengths. In a magnet one shift for all transitions is crude, and those within an ion's own shell, which colour many such crystals, are missing. Its magnetic order, with its orbitals, has less symmetry than the given structure, and so adds to any difference between polarisations. Domains, or warmth, would average that part out. With Np, spin–orbit coupling could lower the edge by anything from almost nothing to about 1.2 eV, and no value from this spectrum is corrected for that. If p, d or f levels of Np form a band edge, spin–orbit coupling mixes them, which can brighten a weak or forbidden transition, though not one that parity forbids, and can shrink the spread between polarisations. r²SCAN misplaces the f levels of Np, so the transitions from or to them are unreliable.", "The order of its spins splits polarisations that the given structure makes alike, so the spread of the onsets is unsure, and the birefringence may owe something to that order.", "The remaining notes are on the crystal's structure and ground state.", "In its magnetic order, a distortion shifts atoms by up to 0.06 Å, which is averaged out in the structure that is given."]}, "run_times": {"this_property": ["HSE06 single point with band energies, 2 runs (40 atoms, 3×3×3 k-mesh, bands at 5 k-points, spin-polarised): 11 to 12 min each on 32 vCPUs (Intel Xeon).", "PBEsol+U single point, 2 runs (40 atoms, 4 k-points, spin-polarised): 12 to 14 s each on 4 vCPUs (AMD EPYC).", "PBEsol+U search for the lowest filling of the orbitals (40 atoms, 4 k-points, spin-polarised, light settings): 6.6 min on 4 vCPUs (AMD EPYC).", "r²SCAN single point with independent-particle optics, 2 runs (40 atoms, 5×5×5 k-mesh, spin-polarised): 68 s (1 k-point for the optics, 134 empty bands) and 36 min (207 empty bands, k·p interpolation between the k-points) on 16 vCPUs (Intel Xeon).", "Together these used 22 vCPU-hours."]}}